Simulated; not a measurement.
{"property": "formation energy and charge levels of a defect in a 2D semiconductor or insulator", "host": "monolayer phosphorene (black phosphorus)", "formula": "P", "defect": "Cr on a site of P", "symbol": "Cr_P", "series": ["Atoms on a site of P, in monolayer phosphorene, with what is put in changing", "Monolayers with Cr on the site of an atom, with the host changing"], "method": "Plane-wave PAW DFT in our DFT code, on a free-standing monolayer that repeats only in its plane, with no symmetry and no vibrations. r²SCAN+rVV10 made 121 rough relaxations in a cell of 48 sites at one k-point, from different sites, remade bonds, random moves and net spins, and from the lowest neutral shapes among 120 relaxations in a learned potential. The search had no starts from the learned potential PET-MAD. In 3,051 other cases its starts gave a neutral form over 0.1 eV (4% of a typical gap) below the other first starts' in 1.0%, and such a form of another defect in 2.4%. That test covered only neutral states. r²SCAN+rVV10 relaxed the lowest few at each charge in the main cell of 144 sites at Γ, and HSE06, which has no dispersion here, relaxed the lowest few of those, and each charge's shape at the next. r²SCAN+rVV10 also tried HSE06's lowest. rev-vdW-DF2 relaxed only r²SCAN+rVV10's lowest, or failing that HSE06's. Each of these three functionals has its own lattice, which is held. Forces were brought under 0.025 eV/Å. The charges from −2 to +2 were tried. The screened hybrid is a single point on HSE06's structure. It is r²SCAN with a share of exact exchange that follows the sheet's calculated screening, from 7% at short range to 100% at long range. Spin–orbit coupling is only in the values that name it, which are single points with any moment along the normal. Each listed charge's lowest state in the main cell was tested by our DFT code's search for lower electronic states. A charged cell is corrected to a lone defect by our own form of the dielectric-slab correction (after Komsa and others, Phys. Rev. X 4, 031044), with r²SCAN+rVV10's static polarisabilities and the far atoms' potentials. VASP 6.6.1 repeated r²SCAN+rVV10's structures as single points.", "lab_check_and_known_error": "This kind missed its lab check for levels, sites and ionisation energies, and passed it for the type of doping. The levels were measured by tunnelling in Mo and W dichalcogenides on substrates, while these sheets are free, and are themselves uncertain by 0.1 to 0.35 eV. With spin–orbit shifts added, HSE06's one-electron levels missed 21 measured depths by 0.30 eV on average (14% of the gap, against a mark of 10%), mostly by being shallower, and ordered 87% of clearly different pairs rightly. Its charge transition levels missed 12 by 0.29 eV (15%), the screened hybrid's by 0.27 (14%), and both ordered only 55% rightly. HSE06 had the measured type of doping in 24 of 26 cases, and the site, shape or spin in 10 of 14, some of them measured on thicker crystals, and two hosts' ionisation energies missed by 3% on average. Before doubtful measurements were set aside those were 25 of 29, 10 of 15 and, for three hosts, 6%. No formation energy was checked against a measurement. In r²SCAN+rVV10, and mostly in Mo and W dichalcogenides, a cell about twice as large moved formation energies and levels by 0.02 eV on average (under 1% of the mean energy or gap), though a shallow carrier's can move by 0.2. In that functional VASP repeated 49 formation energies to 0.02 eV on average (0.7% of their mean size), and 99 levels to under 0.01 eV (0.3% of the gap). In 59 cases from across this kind, a search with three times the starts found an HSE06 state that was over 0.1 eV lower (4% of a typical gap) at 10 of 195 charges, by up to 0.85 eV, though at none in a Mo or W dichalcogenide.", "definitions": "A defect counts as named while its guests stay near their sites and no other atom leaves its own by most of a bond. Other defects of the same atoms, such as swaps, weren't searched in full. Charge transition levels are thermodynamic, between the lowest shapes and spins found at each charge, and include the weakly screened energy of charging a sheet in vacuum. Of the band gaps, only the screened hybrid's and G₀W₀'s have that energy too, so a level just beyond another method's edge (a negative depth) can be inside a free sheet's gap. The screened hybrid's depths can be a few tenths of an eV too large, as its gap is mostly wider than G₀W₀'s and lacks spin–orbit coupling. A substrate or a dielectric would narrow the gap, and make donors and acceptors shallower. A carrier spreads over the cell if its mean weight on the outer half of the atoms is over 60% of that on all. A charge that is only such a carrier isn't counted, and a method that doesn't hold a charge has no value for its levels. A defect that is positive at mid-gap acts as a donor, and one that is negative as an acceptor, while a neutral one may still be a deep trap. There two charges are given where a level lies within 0.1 eV, and a neutral defect's spread carrier counts as given up. The screening length is 2π times the in-plane polarisability. One-electron levels are Kohn–Sham eigenvalues above that method's valence band, aligned by the far atoms with no charge correction. They're among the ten bands on either side of the last filled one, less those that spread over the cell. Without spin or spin–orbit coupling each holds two electrons. HSE06's solid reservoirs have r²SCAN+rVV10's cells, which are scaled to its own minimum unless they hold layers, chains or molecules. In a limit that is rich in one of the host's elements, the monolayer sets the other's, and no further compound is considered. A method in which the monolayer is unstable against its elements has no such limits. Heights count from the bent sheet, and nearest atoms are in Å from the defect's middle, with z along the normal. Moments are Hirshfeld's. A small v is a vacancy.", "notes": ["The functionals differ over magnetic metals, and HSE06 suits them least, so formation energies from metallic Cr are less sure, though the levels don't rest on that. In HSE06, r²SCAN+rVV10 and rev-vdW-DF2 that metal has 3.2, 2.4 and 0.7 μB, and a cohesion of 2.8, 3.7 and 4.3 eV an atom.", "At the charge +2, r²SCAN+rVV10 didn't hold a further hole at the defect.", "At the charge +1, r²SCAN+rVV10 didn't hold a further hole at the defect.", "At the charge -2, HSE06 didn't hold a further electron at the defect."], "host_values": {"lattice_constants_Å": {"HSE06": [3.284, 4.583], "r²SCAN+rVV10": [3.288, 4.587], "rev-vdW-DF2": [3.309, 4.541]}, "bonds_in_HSE06_Å": {"P–P": [2.2, 2.23]}, "band_gap_eV": {"HSE06": 1.6, "screened hybrid": 2.15, "r²SCAN+rVV10": 1.03, "rev-vdW-DF2": 0.78, "r²SCAN+rVV10 with spin–orbit coupling": 1.03, "G₀W₀ from r²SCAN, on HSE06's structure": 2.18}, "valence_band_from_the_vacuum_eV": {"HSE06": -5.46, "screened hybrid": -5.76, "r²SCAN+rVV10": -5.2, "rev-vdW-DF2": -5.16, "r²SCAN+rVV10 with spin–orbit coupling": -5.2}, "static_screening_length_in_r²SCAN+rVV10_Å": 32.4}, "formation_energy_when_neutral_eV": {"from bcc Cr and black P": {"HSE06": 0.79, "r²SCAN+rVV10": 0.88, "rev-vdW-DF2": 1.22, "r²SCAN+rVV10 in VASP": 0.88}, "with P from the monolayer itself": {"HSE06": 0.8, "r²SCAN+rVV10": 0.97, "rev-vdW-DF2": 1.33}}, "charge_with_the_Fermi_level_at_mid_gap": {"HSE06": "0", "screened hybrid": "0", "r²SCAN+rVV10": "0", "rev-vdW-DF2": "0"}, "charges_stable_within_the_gap": {"HSE06": [0, -1], "screened hybrid": [0, -1]}, "charge_transition_levels": [{"transition": "(0/-1)", "from_the_vacuum_eV": {"HSE06": -4.04, "screened hybrid": -3.94, "r²SCAN+rVV10": -3.89, "r²SCAN+rVV10 with spin–orbit coupling": -3.89, "r²SCAN+rVV10 in VASP": -3.89}, "above_the_valence_band_eV": {"HSE06": 1.42, "screened hybrid": 1.82, "r²SCAN+rVV10": 1.31, "r²SCAN+rVV10 with spin–orbit coupling": 1.31}, "below_the_conduction_band_eV": {"HSE06": 0.17, "screened hybrid": 0.34, "r²SCAN+rVV10": -0.28, "r²SCAN+rVV10 with spin–orbit coupling": -0.28}}], "agreement_of_the_methods": "HSE06, r²SCAN+rVV10 and rev-vdW-DF2 agree on the sign of the formation energy from the elements, and span 0.43 eV, or 35% of the largest. HSE06, screened hybrid, r²SCAN+rVV10 and rev-vdW-DF2 agree on its charge at mid-gap. From the vacuum, the 3 functionals' (0/-1) levels span 0.15 eV, or 9% of HSE06's gap.", "states": [{"charge": 0, "method": "HSE06", "net_spin_μB": 3, "structure": "One Cr lies 0.55 Å sideways from a site of P, with 5 P at 2.37, 2.40 (×2) and 2.87 (×2) Å. The sheet bends by 0.4 Å across the cell.", "largest_moments_μB": ["Cr 3.43", "P -0.13", "P -0.11", "P -0.10"], "Bader_charges_e": ["Cr +1.03"], "one_electron_levels_in_the_gap_eV": {"HSE06": ["1.38: up, empty, 70% on P, 30% on Cr", "1.44: up, empty, 66% on P, 34% on Cr"], "r²SCAN+rVV10 with spin–orbit coupling": ["0.97: empty", "1.03: empty"]}, "nearest_atoms": ["Cr 0.00 0.00 0.70", "P -1.63 1.77 0.84", "P 1.62 1.77 0.83", "P 0.00 -0.32 -1.65", "P 1.59 -2.39 0.53", "P -1.59 -2.39 0.53", "P 3.32 0.42 0.64", "P -3.32 0.43 0.64", "P 1.68 -1.76 -1.61", "P -1.68 -1.76 -1.61"]}, {"charge": -1, "method": "HSE06", "net_spin_μB": 4, "structure": "One Cr lies 0.13 Å inwards and 0.40 Å sideways from a site of P, with 4 P at 2.40, 2.42, 2.45 and 2.92 Å. The sheet bends by 0.4 Å across the cell.", "largest_moments_μB": ["Cr 3.78"], "Bader_charges_e": ["Cr +0.96"], "one_electron_levels_in_the_gap_eV": {"HSE06": ["0.01: up, filled, 99% on P", "0.68: up, filled, 73% on P, 28% on Cr", "0.14: down, filled, 97% on P"], "r²SCAN+rVV10 with spin–orbit coupling": ["0.89: filled"]}, "charge_correction_eV": 0.61, "nearest_atoms": ["Cr 0.00 0.00 0.67", "P -1.84 1.56 0.88", "P 1.58 1.79 1.21", "P -0.32 -0.64 -1.63", "P 1.33 -2.60 0.64", "P 3.15 0.32 0.88", "P 1.46 -1.94 -1.48", "P -1.89 -2.66 0.58", "P -3.50 0.19 0.64", "P 1.48 2.57 -0.86"]}], "lowest_neutral_shapes_of_the_search": [{"method": "r²SCAN+rVV10, roughly, in the small cell", "above_the_lowest_eV": 0.0, "net_spin_μB": 3, "structure": "One Cr lies 0.43 Å sideways from a site of P, with 3 P at 2.34 and 2.37 (×2) Å. The sheet bends by 0.2 Å across the cell."}, {"method": "r²SCAN+rVV10, roughly, in the small cell", "above_the_lowest_eV": 0.54, "net_spin_μB": 3, "structure": "One P lies 0.86 Å outwards and 0.54 Å sideways from a site of P, with 2 P at 2.16 and 2.21 Å and 1 Cr at 2.41 Å. One Cr lies 0.87 Å inwards and 0.13 Å sideways from a site of P, with 4 P at 2.38 and 2.41 (×3) Å. Those two sites are 2.25 Å apart. The sheet bends by 0.2 Å across the cell."}, {"method": "r²SCAN+rVV10, roughly, in the small cell", "above_the_lowest_eV": 0.6, "net_spin_μB": 3, "structure": "One Cr lies 1.29 Å inwards and 0.73 Å sideways from a site of P, with 5 P at 2.34 (×3) and 2.47 (×2) Å. The sheet bends by 0.2 Å across the cell."}, {"method": "r²SCAN+rVV10, roughly, in the small cell", "above_the_lowest_eV": 0.86, "net_spin_μB": 5, "structure": "One Cr lies 0.77 Å inwards and 0.44 Å sideways from a site of P, with 4 P at 2.37, 2.39 (×2) and 2.67 Å. The sheet bends by 0.2 Å across the cell."}], "run_times": ["r²SCAN+rVV10 single point in our DFT code (48 atoms): 12 s on 4 vCPUs (AMD EPYC).", "r²SCAN+rVV10 rough relaxations of the search, up to eight in turn, in our DFT code, 24 runs (48 atoms): 73 to 857 s each on 4 vCPUs (AMD EPYC 9755).", "relaxations with a learned potential, and not DFT (48 atoms): 2 s on one shared H100.", "r²SCAN+rVV10 single point in our DFT code, 4 runs (144 atoms): 32 to 155 s each on 16 vCPUs (AMD EPYC, AMD EPYC 9755, Intel Xeon 6975P-C).", "r²SCAN+rVV10 relaxation in our DFT code, 18 runs (144 atoms): 256 to 1,080 s each on 16 vCPUs (AMD EPYC 9755, Intel Xeon 6975P-C).", "HSE06 single point in our DFT code (144 atoms): 13 s on one H200.", "HSE06 relaxation in our DFT code, 6 runs (144 atoms): 16 to 31 s each on one H100.", "HSE06 search for a lower electronic state in our DFT code, 2 runs (144 atoms): 38 to 46 s each on one H100.", "r²SCAN+rVV10 search for a lower electronic state in our DFT code, 2 runs (144 atoms): 378 to 440 s each on 16 vCPUs (AMD EPYC 9755).", "screened hybrid single point in our DFT code (144 atoms): 35 s on one H200.", "screened hybrid single point with a search for a lower electronic state in our DFT code, 2 runs (144 atoms): 92 to 108 s each on one H100.", "rev-vdW-DF2 single point in our DFT code (144 atoms): 20 s on 16 vCPUs (AMD EPYC).", "rev-vdW-DF2 relaxation with a search for a lower electronic state in our DFT code, 2 runs (144 atoms): 215 to 502 s each on 16 vCPUs (AMD EPYC 9755, Intel Xeon 6975P-C).", "r²SCAN+rVV10 spin–orbit single point in our DFT code (144 atoms): 10 s on one H100.", "r²SCAN+rVV10 spin–orbit single point with a search for a lower electronic state in our DFT code, 2 runs (144 atoms): 27 to 60 s each on one H100."]}